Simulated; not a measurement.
{"series": "Gd on Ga's site in different crystals", "what_changes": "the host, in order of its band gap", "about": "These values are gathered from the members' own records, and the series may have further members that aren't given here. A pair of members is compared in the methods that have both. The methods disagree on it if two put it in opposite orders, each by more than any stated margin, and it's otherwise too close to tell if one is within that margin. Signs are counted likewise. A percentage is null where the mean size is within the margin. Agreement between methods doesn't show that they're right.", "quantities": [{"quantity": "the donor level, at which it stops being positive, in eV below the conduction-band bottom", "methods_and_checks": ["Each member is one guest atom in a supercell at one k-point, corrected for the cell's size, and usually by a larger cell in r²SCAN, which in narrow gaps has four. With VASP its structures were searched for in PBEsol and relaxed in r²SCAN, with rVV10 where that is named. The hybrids HSE06 and DD-RSH-CAM, in our DFT code, start mainly from those and from each other's, and r²SCAN's levels are set against HSE06's band edges, so the three aren't independent. Spin–orbit coupling is left out. Where an element has several sites, members may be on different ones. A value that isn't settled is left out, and the members' own records have further doubts. On 104 measured levels r²SCAN was 14% of the gap off on average, which passed our mark. It missed on 3d metals on a site and in Ge. On 105 measured levels HSE06 was 13% of the gap off on average, which passed our mark. It missed on 3d metals on a site, on interstitials and in Ge. On 98 measured levels DD-RSH-CAM was 16% of the gap off on average, which passed our mark. It missed on 3d metals on a site, on interstitials, in Ge, on single acceptors, on interstitial hydrogen and on 3d metals. The tests of the method as it's run here weren't blind: the calculation, and our rules for which values count, were refined after results on those cases had been seen, though nothing was fitted to them. In earlier blind tests against measurement, all three passed our mark on hydrogen and missed it on single donors, and r²SCAN passed it on 3d metals and missed it on single acceptors. A level in the gap is never negative, so the tally of signs says nothing here."], "members": [{"member": "GaSb (F-43m)", "note": "None was found in each method. Its 4f electrons are held in the core."}, {"member": "GaAlSb2 (P-4m2)", "note": "None was found in each method. Its 4f electrons are held in the core."}, {"member": "Ga7AlAs8 (F-43m)", "note": "None was found in each method. Its 4f electrons are held in the core."}, {"member": "Ga3AlAs4 (P-43m)", "note": "None was found in each method. Its 4f electrons are held in the core."}, {"member": "GaAlAs2 (P-4m2)", "note": "None was found in each method. Its 4f electrons are held in the core."}, {"member": "ZnInGaO4 (R3m)", "note": "None was found in r²SCAN. None is counted, though there may be one, in HSE06. It isn't settled in DD-RSH-CAM. Its 4f electrons are held in the core."}, {"member": "Ga3AlP4 (P-43m)", "note": "None was found in each method. Its 4f electrons are held in the core."}, {"member": "GaAl3P4 (P-43m)", "note": "None was found in each method. Its 4f electrons are held in the core."}, {"member": "GaN (P6_3mc)", "note": "None was found in each method. Its 4f electrons are held in the core."}, {"member": "Ga2O3 (C2/m)", "note": "None was found in r²SCAN. It isn't settled in HSE06 and DD-RSH-CAM. Its 4f electrons are held in the core."}, {"member": "Ga2O3 (R-3c)", "note": "It rests on a trapped carrier's orbital in r²SCAN. Its 4f electrons are held in the core.", "r²SCAN": 3.74, "HSE06": 4.14, "DD-RSH-CAM": 4.36}, {"member": "GaAl7N8 (Cm)", "note": "It rests on a trapped carrier's orbital in r²SCAN. Its 4f electrons are held in the core.", "r²SCAN": 4.65, "HSE06": 4.98, "DD-RSH-CAM": 5.12}], "agreement": {"margin": 0.05, "all methods": {"on_each_member's_sign": {"agree": 2, "disagree": 0}, "on_each_pair's_order": {"agree": 1, "disagree": 0}}, "HSE06 against r²SCAN": {"on_each_member's_sign": {"agree": 2, "disagree": 0}, "on_each_pair's_order": {"agree": 1, "disagree": 0}, "mean_difference": 0.365, "mean_absolute_difference_as_percent_of_the_mean_size": 8.7, "mean_absolute_difference_in_changes_between_members_as_percent_of_their_mean_size": 7.7}, "DD-RSH-CAM against r²SCAN": {"on_each_member's_sign": {"agree": 2, "disagree": 0}, "on_each_pair's_order": {"agree": 1, "disagree": 0}, "mean_difference": 0.545, "mean_absolute_difference_as_percent_of_the_mean_size": 13.0, "mean_absolute_difference_in_changes_between_members_as_percent_of_their_mean_size": 16.5}}}, {"quantity": "formation energy from the elements at 0 K, with the Fermi level in mid-gap, in eV", "methods_and_checks": ["The guest comes from its element at 0 K, and any atom that it replaces returns to its own, so no compound limits their chemical potentials. The Fermi level is in the middle of HSE06's gap, and each method has its own lowest charge there. The elements have r²SCAN's structures and magnetic orders in each method, but for weak moments and moves worth under 0.05 eV, and any change that r²SCAN found in a larger supercell is added in each. Unless it's noted otherwise, the r²SCAN and rev-vdW-DF2 values are VASP's, shifted by our DFT code's difference from it on single points in r²SCAN. The HSE06 value comes from the same code and supercells as its levels, with no dispersion forces. The rev-vdW-DF2 value comes from single points in VASP on r²SCAN's structures and spins, at each charge within 0.5 eV of the lowest in r²SCAN. HSE06's and rev-vdW-DF2's formation energies haven't been checked against measurements."], "members": [{"member": "GaSb (F-43m)", "note": "The 4f electrons of Gd are held in the core, in the metal too, which may move all these values alike by some tenths of an eV. Its 4f electrons are held in the core.", "r²SCAN+rVV10": 0.01, "HSE06": 0.22, "rev-vdW-DF2": -0.02}, {"member": "GaAlSb2 (P-4m2)", "note": "The 4f electrons of Gd are held in the core, in the metal too, which may move all these values alike by some tenths of an eV. Its 4f electrons are held in the core.", "r²SCAN+rVV10": -0.15, "HSE06": -0.04, "rev-vdW-DF2": 0.23}, {"member": "Ga7AlAs8 (F-43m)", "note": "The 4f electrons of Gd are held in the core, in the metal too, which may move all these values alike by some tenths of an eV. Its 4f electrons are held in the core.", "r²SCAN": -0.29, "HSE06": -0.15, "rev-vdW-DF2": 0.08}, {"member": "Ga3AlAs4 (P-43m)", "note": "The 4f electrons of Gd are held in the core, in the metal too, which may move all these values alike by some tenths of an eV. Its 4f electrons are held in the core.", "r²SCAN": -0.36, "HSE06": -0.25, "rev-vdW-DF2": 0.04}, {"member": "GaAlAs2 (P-4m2)", "note": "The 4f electrons of Gd are held in the core, in the metal too, which may move all these values alike by some tenths of an eV. Its 4f electrons are held in the core.", "r²SCAN": -0.49, "HSE06": -0.36, "rev-vdW-DF2": -0.1}, {"member": "ZnInGaO4 (R3m)", "note": "The shift of VASP's values is 0.27 eV upwards. The 4f electrons of Gd are held in the core, in the metal too, which may move all these values alike by some tenths of an eV. Its 4f electrons are held in the core.", "r²SCAN": -2.67, "HSE06": -2.58, "rev-vdW-DF2": -2.4}, {"member": "Ga3AlP4 (P-43m)", "note": "The 4f electrons of Gd are held in the core, in the metal too, which may move all these values alike by some tenths of an eV. Its 4f electrons are held in the core.", "r²SCAN": -0.08, "HSE06": -0.01, "rev-vdW-DF2": 0.21}, {"member": "GaAl3P4 (P-43m)", "note": "The 4f electrons of Gd are held in the core, in the metal too, which may move all these values alike by some tenths of an eV. Its 4f electrons are held in the core.", "r²SCAN": -0.33, "HSE06": -0.28, "rev-vdW-DF2": -0.04}, {"member": "GaN (P6_3mc)", "note": "The 4f electrons of Gd are held in the core, in the metal too, which may move all these values alike by some tenths of an eV. Its 4f electrons are held in the core.", "r²SCAN": -0.55, "HSE06": -0.4, "rev-vdW-DF2": -0.37}, {"member": "Ga2O3 (C2/m)", "note": "The shift of VASP's values is 0.27 eV upwards. The 4f electrons of Gd are held in the core, in the metal too, which may move all these values alike by some tenths of an eV. Its 4f electrons are held in the core.", "r²SCAN": -2.93, "HSE06": -2.85, "rev-vdW-DF2": -2.7}, {"member": "Ga2O3 (R-3c)", "note": "The shift of VASP's values is 0.27 eV upwards. The 4f electrons of Gd are held in the core, in the metal too, which may move all these values alike by some tenths of an eV. Its 4f electrons are held in the core.", "r²SCAN": -2.56, "HSE06": -2.51, "rev-vdW-DF2": -2.3}, {"member": "GaAl7N8 (Cm)", "note": "The shift of VASP's values is 0.21 eV upwards. The 4f electrons of Gd are held in the core, in the metal too, which may move all these values alike by some tenths of an eV. Its 4f electrons are held in the core.", "r²SCAN": 0.11, "HSE06": 0.2, "rev-vdW-DF2": 0.25}], "agreement": {"margin": 0.1, "all methods": {"on_each_member's_sign": {"agree": 5, "disagree": 1, "too_close_to_tell": 6}, "on_each_pair's_order": {"agree": 50, "disagree": 2, "too_close_to_tell": 14}}, "rev-vdW-DF2 against HSE06": {"on_each_member's_sign": {"agree": 5, "disagree": 0, "too_close_to_tell": 7}, "on_each_pair's_order": {"agree": 51, "disagree": 2, "too_close_to_tell": 13}, "mean_difference": 0.158, "mean_absolute_difference_as_percent_of_the_mean_size": 24.1, "mean_absolute_difference_in_changes_between_members_as_percent_of_their_mean_size": 12.8}, "r²SCAN against HSE06": {"on_each_member's_sign": {"agree": 9, "disagree": 0, "too_close_to_tell": 1}, "on_each_pair's_order": {"agree": 39, "disagree": 0, "too_close_to_tell": 6}, "mean_difference": -0.096, "mean_absolute_difference_as_percent_of_the_mean_size": 10.0, "mean_absolute_difference_in_changes_between_members_as_percent_of_their_mean_size": 3.3}, "r²SCAN+rVV10 against HSE06": {"on_each_member's_sign": {"agree": 0, "disagree": 0, "too_close_to_tell": 2}, "on_each_pair's_order": {"agree": 1, "disagree": 0}, "mean_difference": -0.16, "mean_absolute_difference_as_percent_of_the_mean_size": 123.1, "mean_absolute_difference_in_changes_between_members_as_percent_of_their_mean_size": 38.5}}}]}